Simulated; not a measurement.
{"film": "organosilicate glass (SiCOH) with CH₂ as a quarter of its bridges", "guest": "Al", "charge": "0", "method": "Plane-wave PAW DFT in our DFT code, at Γ, in fixed periodic cells with one added atom of the guest. Many starts were proposed by a learned potential, and r²SCAN found every structure here, with a cutoff of 330 eV, coarse grids and a held total spin. Energies are single points at those structures, with a free spin and the program's search for lower electronic states, in r²SCAN, r²SCAN+rVV10 and PBEsol at 570 eV, and in HSE06 and DD-PBE0 at 510 eV. (The cutoffs are smooth, and the program's warnings quote their upper ends, 10% higher.) Another method may prefer another site, spin or path than r²SCAN's. DD-PBE0 is PBE0 with 1/ε∞ of exact exchange, here 0.44. A full shell with a wide gap was tested for a magnetic state only in r²SCAN. There is no spin–orbit coupling, and no thermal or zero-point term. A cell's highest filled and lowest empty Kohn–Sham levels are given where they lie at the guest, shifted for its images, which can put them outside the gap.", "cells": "The film is modelled by 5 periodic cells, with no surface, which were chosen from 12 for a low energy and a wide gap. Each was built from chosen groups, with no dangling bond, by Wooten, Winer and Weaire's bond switching on our own rough springs, at a chosen 1.75 g/cm³, so its chemistry is assumed, and a deposited film has more defects. The learned potential PET-MAD-S 1.6 then relaxed each, with or without a brief anneal, and kept whichever of 50 or more local disturbances lowered it, and r²SCAN+rVV10 relaxed it to zero stress. This record uses 3 of them.", "check_against_measurements": "This film and charge haven't been checked. In the method's main check, which it missed, singly charged ions' barriers in SiO₂ and As₂Se₃ were about a quarter too low. Six looser comparisons were from 56% too low to 31% too high, and four disputed or doubtful measurements were missed by factors of 2 to 9.", "known_errors": "Cells' barriers scatter by a median 21% of their mean. A missed chain leaves a barrier too high, and a missed site too low. Searched twice as hard from another seed, 11 barriers under 2.8 eV moved by a mean of 7% (37% at worst). Higher ones are usually too high: 11 moved by a mean of 12% (39% at worst), mostly downwards. The RPA, at r²SCAN's structures, differed from 113 full shells' barriers by a mean of 4%, and VASP's r²SCAN from 14 barriers by 1%. In cells four times as large, 9 barriers at charge +1 moved by a mean of 1.4%, and 3 other saddles weren't found again. Real films have rarer and deeper traps, and other defects, than a few small cells do.", "film_alone": {"atoms_in_a_cell": {"Si": 32, "C": 16, "O": 48, "H": 32}, "density_g_per_cm3": 1.85, "r²SCAN_permittivity_at_Γ_as_a_median_of_three_cells": {"static": 3.51, "optical": 2.25}, "gap_at_Γ_eV": {"r²SCAN": 5.6, "r²SCAN+rVV10": 5.43, "PBEsol": 5.04, "HSE06": 6.34, "DD-PBE0": 8.67}}, "definitions": "A cell's barrier is the highest top on the lowest chain of hops found that takes the guest from its lowest site to a site at least 10 Å away, and counts from the lowest site. The search, in r²SCAN, pulled the guest from the low sites in many directions, ran elastic bands between some of them, converged the saddles that mattered, and relaxed to both sides of each. The other methods were run only at the first site and r²SCAN's one or two highest tops, so they can miss their own highest. It's that atom's own barrier, with no field and no other defect. The charge is the whole cell's, and the barrier has no correction for its images. The film's strain energy is that of its atoms as they stand, with the guest taken away, over the untouched film. Its lasting change compares the last site with the first, each emptied and relaxed. Two of the film's atoms count as bonded up to 0.33 Å over their covalent radii's sum, unless both are Si, Ge, B or P and they share two or more N, O or C neighbours. A bond is listed as broken or made only if their distance also changes by over 0.5 Å, and a metal's contacts with metals, Si or Ge aren't listed.", "this_charge's_mean_energy_over_the_stablest_at_mid-gap_eV": {"r²SCAN": 1.07, "HSE06": 1.36}, "mean_barrier_eV": {"r²SCAN": 2.16, "r²SCAN+rVV10": 2.15, "PBEsol": 1.87, "HSE06": 2.12, "DD-PBE0": 2.32}, "methods_spread_percent_of_r²SCAN's": 21, "methods_agree_on_the_cells'_order": true, "rates": {"about": "log₁₀ of the rate a second of such a move, from each method's mean barrier, with an assumed prefactor of 10¹³ a second, no field, and the film and the charge unchanged. An error of 0.2 eV is 1.5 powers of ten at 400 °C.", "100 °C": {"r²SCAN": -16.2, "r²SCAN+rVV10": -16.0, "PBEsol": -12.3, "HSE06": -15.6, "DD-PBE0": -18.3, "r²SCAN's_slowest_and_fastest_cells": [-17.6, -15.4]}, "400 °C": {"r²SCAN": -3.2, "r²SCAN+rVV10": -3.1, "PBEsol": -1.0, "HSE06": -2.9, "DD-PBE0": -4.4, "r²SCAN's_slowest_and_fastest_cells": [-4.0, -2.7]}}, "by_cell": {"cell 1": {"search": "5 paths that a learned potential proposed, 132 pulls and 13 bands met 106 sites and 15 converged saddles, in 7,894 force calls, of which the last 4,088 gained little or nothing.", "barrier_eV": {"r²SCAN": 2.27, "r²SCAN+rVV10": 2.29, "PBEsol": 1.99, "HSE06": 2.16, "DD-PBE0": 2.42}, "r²SCAN": {"lowest_site": {"film's_bonds_changed": {"broken": {"C–H": 1}}, "neighbours_Å": "H 1.60, C 2.04, O 2.08", "guest's_Bader_charge_e": 1.65, "cell's_moment_μB": 1.0, "guest's_Hirshfeld_moment_μB": 0.66, "highest_filled_level": {"over_the_film's_valence_edge_eV": 3.01, "share_on_the_guest": 0.57}, "lowest_empty_level": {"over_the_film's_valence_edge_eV": 5.13, "share_on_the_guest": 0.44}, "film's_strain_energy_eV": 4.99, "atoms_within_3.6_Å_of_the_guest_xyz": "H 0.27 1.51 0.46; C -1.49 0.00 -1.40; O -0.68 -0.50 1.90; H -1.36 -0.90 -2.00; Si -1.18 1.47 -2.48; O 0.43 1.84 -2.52; O -3.03 0.29 0.96; Si -2.34 -0.59 2.12; Si -3.16 -0.01 -0.65; O 1.81 -0.41 2.65; O 3.11 0.85 0.72; Si 0.33 -0.32 3.28"}, "highest_top": {"distance_from_the_lowest_site_Å": 2.1, "film's_bonds_changed_since_then": "none", "neighbours_Å": "H 1.68, O 2.14", "guest's_Bader_charge_e": 1.0, "cell's_moment_μB": 1.0, "guest's_Hirshfeld_moment_μB": 0.33, "highest_filled_level": {"over_the_film's_valence_edge_eV": 2.58, "share_on_the_guest": 0.3}, "lowest_empty_level": {"over_the_film's_valence_edge_eV": 3.96, "share_on_the_guest": 0.27}, "film's_strain_energy_eV": 3.37, "atoms_within_3.6_Å_of_the_guest_xyz": "H -1.15 0.02 1.23; O -0.58 1.98 -0.58; C -2.64 0.19 0.01; H -2.52 -0.73 -0.56; Si -2.26 1.76 -0.79; H 1.63 -2.63 0.84; O 1.59 2.71 0.71; Si 0.30 3.30 -0.06; O 2.02 1.05 2.68"}, "hops": [{"top_eV": 2.27, "neighbours_at_the_top_Å": "H 1.68, O 2.14", "next_site_eV": 1.17, "neighbours_there_Å": "O 2.41", "guest_moves_Å": 4.2, "film's_largest_move_Å": 2.6, "lesser_sites_passed": 1}, {"top_eV": 1.58, "neighbours_at_the_top_Å": "O 2.34, O 2.37", "next_site_eV": 1.22, "neighbours_there_Å": "none (the nearest is H at 2.80)", "guest_moves_Å": 7.0, "film's_largest_move_Å": 0.2, "lesser_sites_passed": 1}, {"top_eV": 1.8, "neighbours_at_the_top_Å": "O 2.32", "next_site_eV": 1.79, "neighbours_there_Å": "O 2.28", "guest_moves_Å": 2.5, "film's_largest_move_Å": 0.3}], "film's_bonds_changed_at_the_end": {"made": {"C–H": 1}}, "lasting_change_in_the_film_eV": 0.0}}, "cell 2": {"search": "5 paths that a learned potential proposed, 351 pulls and 41 bands met 112 sites and 23 converged saddles, in 15,483 force calls, of which the last 3,653 gained little or nothing.", "barrier_eV": {"r²SCAN": 2.11, "r²SCAN+rVV10": 2.08, "PBEsol": 1.81, "HSE06": 2.09, "DD-PBE0": 2.27}, "r²SCAN": {"lowest_site": {"film's_bonds_changed": {"broken": {"C–H": 1}}, "neighbours_Å": "H 1.61, O 2.01, C 2.02", "guest's_Bader_charge_e": 1.63, "cell's_moment_μB": 1.0, "guest's_Hirshfeld_moment_μB": 0.65, "highest_filled_level": {"over_the_film's_valence_edge_eV": 2.82, "share_on_the_guest": 0.53}, "lowest_empty_level": {"over_the_film's_valence_edge_eV": 4.91, "share_on_the_guest": 0.44}, "film's_strain_energy_eV": 4.76, "atoms_within_3.6_Å_of_the_guest_xyz": "H -0.25 1.04 1.20; O 1.97 -0.33 0.14; C -0.09 -1.93 0.61; H -0.42 -2.58 -0.21; Si 1.73 -1.94 0.80; H 0.75 0.82 -2.90; H -2.90 -0.86 0.87; Si -1.19 -2.13 2.07; Si 3.21 0.73 -0.17; O 2.56 2.21 -0.04; H -2.51 -0.11 2.41; C -2.74 -1.07 1.94"}, "highest_top": {"distance_from_the_lowest_site_Å": 0.5, "film's_bonds_changed_since_then": "none", "neighbours_Å": "H 1.68, O 2.12", "guest's_Bader_charge_e": 0.95, "cell's_moment_μB": 1.0, "guest's_Hirshfeld_moment_μB": 0.3, "highest_filled_level": {"over_the_film's_valence_edge_eV": 2.54, "share_on_the_guest": 0.24}, "lowest_empty_level": {"over_the_film's_valence_edge_eV": 3.93, "share_on_the_guest": 0.24}, "film's_strain_energy_eV": 2.76, "atoms_within_3.6_Å_of_the_guest_xyz": "H -0.52 -1.32 -0.90; O 2.01 -0.66 -0.13; C -0.02 -2.40 0.37; Si 1.80 -2.26 0.52; H -2.82 -1.21 0.62; H -0.30 -3.16 -0.38; O 2.64 1.86 -0.31; H 0.23 2.75 1.75; H 0.78 0.42 -3.15; Si -1.14 -2.51 1.83; Si 3.26 0.37 -0.44; H -2.46 -0.49 2.17; C -2.68 -1.44 1.68"}, "hops": [{"top_eV": 0.91, "neighbours_at_the_top_Å": "H 1.56, O 1.95, C 1.99", "next_site_eV": 0.08, "neighbours_there_Å": "H 1.59, O 2.00, C 2.03", "guest_moves_Å": 0.2, "film's_largest_move_Å": 2.6}, {"top_eV": 2.11, "neighbours_at_the_top_Å": "H 1.68, O 2.12", "next_site_eV": 1.32, "neighbours_there_Å": "none (the nearest is H at 2.80)", "guest_moves_Å": 1.6, "film's_largest_move_Å": 2.2}, {"top_eV": 1.81, "neighbours_at_the_top_Å": "O 2.19", "next_site_eV": 1.34, "neighbours_there_Å": "O 2.24", "guest_moves_Å": 4.8, "film's_largest_move_Å": 0.2}, {"top_eV": 1.73, "neighbours_at_the_top_Å": "none (the nearest is H at 2.43)", "next_site_eV": 1.72, "neighbours_there_Å": "none (the nearest is H at 2.41)", "guest_moves_Å": 7.2, "film's_largest_move_Å": 0.4, "lesser_sites_passed": 3}], "film's_bonds_changed_at_the_end": {"made": {"C–H": 1}}, "lasting_change_in_the_film_eV": 0.0}}, "cell 3": {"search": "5 paths that a learned potential proposed, 247 pulls and 25 bands met 109 sites and 18 converged saddles, in 11,400 force calls, of which the last 3,690 gained little or nothing.", "barrier_eV": {"r²SCAN": 2.1, "r²SCAN+rVV10": 2.07, "PBEsol": 1.81, "HSE06": 2.11, "DD-PBE0": 2.28}, "r²SCAN": {"lowest_site": {"film's_bonds_changed": {"broken": {"C–H": 1}}, "neighbours_Å": "H 1.61, C 2.02, O 2.04", "guest's_Bader_charge_e": 1.62, "cell's_moment_μB": 1.0, "guest's_Hirshfeld_moment_μB": 0.66, "highest_filled_level": {"over_the_film's_valence_edge_eV": 2.85, "share_on_the_guest": 0.53}, "lowest_empty_level": {"over_the_film's_valence_edge_eV": 4.98, "share_on_the_guest": 0.44}, "film's_strain_energy_eV": 4.99, "atoms_within_3.6_Å_of_the_guest_xyz": "H -0.55 -0.71 1.33; C 0.80 1.85 0.19; O 1.97 -0.53 0.09; H 0.76 2.42 -0.73; Si 2.45 1.10 0.45; H 1.21 -1.36 -2.06; H -1.73 2.35 -0.65; Si 0.42 2.87 1.64; H -2.89 1.62 0.44; Si 2.75 -1.83 0.84; O 0.11 1.90 2.91; H 1.35 -1.84 2.77"}, "highest_top": {"distance_from_the_lowest_site_Å": 0.5, "film's_bonds_changed_since_then": "none", "neighbours_Å": "H 1.70, O 2.14", "guest's_Bader_charge_e": 0.89, "cell's_moment_μB": 1.0, "guest's_Hirshfeld_moment_μB": 0.3, "highest_filled_level": {"over_the_film's_valence_edge_eV": 2.63, "share_on_the_guest": 0.26}, "lowest_empty_level": {"over_the_film's_valence_edge_eV": 4.05, "share_on_the_guest": 0.25}, "film's_strain_energy_eV": 2.75, "atoms_within_3.6_Å_of_the_guest_xyz": "H 0.09 1.32 -1.06; O 2.13 -0.18 -0.12; C 1.04 2.32 -0.08; H 1.43 -0.92 -2.28; Si 2.61 1.44 0.20; H -1.56 2.73 -0.88; H 1.08 2.97 -0.96; Si 2.93 -1.46 0.63; H 1.56 -1.50 2.57; H -2.72 1.99 0.20; O 0.28 2.25 2.65; H 0.07 -1.66 -3.14"}, "hops": [{"top_eV": 0.63, "neighbours_at_the_top_Å": "H 1.61, C 2.00", "next_site_eV": 0.07, "neighbours_there_Å": "H 1.59, C 2.02, O 2.06", "guest_moves_Å": 0.2, "film's_largest_move_Å": 2.6, "lesser_sites_passed": 1}, {"top_eV": 2.1, "neighbours_at_the_top_Å": "H 1.70, O 2.14", "next_site_eV": 1.14, "neighbours_there_Å": "O 2.43", "guest_moves_Å": 3.1, "film's_largest_move_Å": 2.1, "lesser_sites_passed": 1}, {"top_eV": 1.74, "neighbours_at_the_top_Å": "O 2.42", "next_site_eV": 1.29, "neighbours_there_Å": "O 2.20", "guest_moves_Å": 4.7, "film's_largest_move_Å": 0.4}, {"top_eV": 2.08, "neighbours_at_the_top_Å": "H 1.71, O 2.06", "next_site_eV": 0.08, "neighbours_there_Å": "H 1.59, O 2.00, C 2.01", "guest_moves_Å": 4.2, "film's_largest_move_Å": 1.8, "lesser_sites_passed": 1}, {"top_eV": 1.5, "neighbours_at_the_top_Å": "H 1.57, H 1.68, O 1.91, C 1.93", "next_site_eV": 0.46, "neighbours_there_Å": "H 1.59, H 1.59, C 1.97, O 1.98", "guest_moves_Å": 0.4, "film's_largest_move_Å": 2.4}], "film's_bonds_changed_at_the_end": {"broken": {"C–H": 2}, "made": {"C–H": 1}}, "lasting_change_in_the_film_eV": 0.0}}}, "run_times": ["further relaxations at one charge, in r²SCAN at the searches' cutoff, in our DFT code, 3 runs (129 atoms): 111 to 137 s each on one H200.", "a stretch of the search for hops, in r²SCAN at the searches' cutoff, in our DFT code, 6 runs (129 atoms): 670 to 1,018 s each on one H200.", "searches for saddles and their ends with a learned potential, and not DFT, 6 runs (129 atoms): 589 to 849 s each on one shared H100.", "saddles from proposed paths, in r²SCAN at the searches' cutoff, in our DFT code, 3 runs (129 atoms): 150 to 163 s each on one H200.", "bands that could complete a lower chain, in r²SCAN at the searches' cutoff, in our DFT code, 5 runs (129 atoms): 21 to 111 s each on one H100.", "single points in r²SCAN, with the search for lower states, in our DFT code, 8 runs (128 to 129 atoms): 179 to 476 s each on 8 vCPUs (AMD EPYC, AMD EPYC 9755, Intel Xeon 6975P-C).", "single points in r²SCAN, then r²SCAN+rVV10, then PBEsol, with the search for lower states, in our DFT code, 7 runs (129 atoms): 187 to 333 s each on 8 vCPUs (AMD EPYC, AMD EPYC 9755, Intel Xeon, Intel Xeon 6975P-C).", "single points in HSE06, then DD-PBE0, with the search for lower states, in our DFT code, 5 runs (129 atoms): 26 to 77 s each on one H200.", "relaxations of the film with the guest taken out, in r²SCAN at the searches' cutoff, in our DFT code, 3 runs (128 atoms): 232 to 240 s each on 4 vCPUs (AMD EPYC, AMD EPYC 9755).", "a stretch of the search for hops, in r²SCAN at the searches' cutoff, in our DFT code, 3 runs (129 atoms): 803 to 874 s each on one H100.", "single points in HSE06, then DD-PBE0, with the search for lower states, in our DFT code, 2 runs (129 atoms): 42 to 59 s each on one H100."]}